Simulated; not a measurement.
{"formula": "LiBeF3", "space_group": "C2/c", "property": "refractive index and optical absorption", "method": {"name": "r²SCAN by independent particles, moved to HSE06's gap, without excitons, local fields, phonons or spin–orbit coupling", "program": "dft", "known_error": "In our tests on 54 crystals with direct gaps over 1.2 eV, it missed the refractive index measured below the gap by 3% on average, while Abbe numbers were about a quarter too high, and absorption near the edge was often only half the measured."}, "notes": ["The onsets rest on HSE06's gap, which is too narrow in such halides, and leave out excitons, which lower a real edge and so take back part of that error. In our tests on five, that gap lay from 1.5 eV under the measured edge of absorption to 0.3 above it.", "The remaining notes are on the crystal's structure and ground state.", "The gap of a halide in r²SCAN is typically 25 to 35% too narrow, by our tests."], "caution": "The crystal's structure or ground state is in some doubt; see the notes after the results.", "structure": {"cell": {"a": 9.14, "b": 8.508, "c": 4.825, "beta": 104.59}, "sites": [["Li", "4e", 0, 0.0997, 0.25], ["Li", "4e", 0, 0.7426, 0.25], ["Be", "8f", 0.2016, 0.4111, 0.2763], ["F", "8f", 0.1242, 0.0919, 0.6423], ["F", "8f", 0.1237, 0.2648, 0.1327], ["F", "8f", 0.1489, 0.4468, 0.5596]], "relaxed_in": "r²SCAN", "starting_structure": "a calculated one from the Alexandria database"}, "values": {"refractive_index_at_long_wavelengths": 1.37, "electronic_permittivity": 1.87, "refractive_index_at_589_nm": 1.37, "birefringence_at_long_wavelengths": 0.004, "birefringence_at_589_nm": 0.004, "abbe_number": 150, "onset_of_direct_absorption_at_1_per_μm_eV": 10.82, "onset_above_band_gap_eV": 0.11, "onset_of_direct_absorption_at_10_per_μm_eV": 11.46, "direct_absorption_at_589_nm_per_μm": 0, "efficiency_of_an_ideal_solar_cell_0.5_μm_thick_by_direct_absorption_percent": 0.0}, "measured": ["Measured on LiBeF3 (phase not stated): refractive index 1.35."], "ground_state": {"method": "r²SCAN", "program": "dft", "energy_above_hull_meV_per_atom": 0, "magnetic_order": "none"}, "notes_on_the_results": {"notes": ["Every transition is moved up by 1.45 eV, which makes the least direct gap 10.78 eV, as in HSE06. The band gap in HSE06 is 10.71 eV, and without phonons nothing is absorbed between the two.", "The transition across r²SCAN's least direct gap, at Γ, is allowed: its Kane energy 2|p|²/m is 2.05 eV, as a mean over polarisations.", "Some polarisation reaches 1 per μm at 10.78 eV, and at 11.19 eV all of them do, a spread of 0.40 eV. The first polarisation lies at 24° from a and the last at 40° from c, 89° apart.", "The remaining notes are on the crystal's structure and ground state.", "The crystal's relaxation moved far from the starting structure."]}, "run_times": {"this_property": ["HSE06 single point with band energies (20 atoms, 36 k-points, bands at 4 k-points): 12 s on 16 vCPUs (Intel Xeon).", "r²SCAN single point with independent-particle optics (20 atoms, 90 k-points, 110 bands, k·p interpolation between the k-points): 2.0 min on 4 vCPUs (Intel Xeon).", "r²SCAN single point with independent-particle optics (20 atoms, 90 k-points, 1 k-point for the optics, 42 empty bands): 26 s on 4 vCPUs (Intel Xeon).", "Together these used 13 vCPU-minutes."]}}